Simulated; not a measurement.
{"formula": "Cd12Ge17B8O58", "space_group": "P-4", "property": "relaxed structure and ground state", "method": {"name": "vdW-DF3-opt2", "program": "VASP 6.6.1", "in_general": "The crystal is relaxed with density functional theory in VASP, a plane-wave PAW code, using vdW-DF3-opt2, a nonlocal van der Waals functional, with spin. DFT starts from a learned potential's guess (PET-MAD or PET-OMat) where that lies near the starting structure, and from the starting structure too where the guess goes far. A few collinear magnetic orders are tried wherever a moment survives, and the relaxation keeps the starting symmetry unless such an order lowers it. All this is at 0 K, for perfectly ordered crystals, without zero-point energy, spin–orbit coupling or a Hubbard U. VASP gives the energies, forces and stresses, and our own optimiser moves the atoms and the cell, with the stress corrected for the finite cutoff."}, "values": {"volume_Å3_per_atom": 11.22, "density_g_per_cm3": 5.61, "formation_energy_eV_per_atom": -1.837, "band_gap_eV": 1.93, "least_direct_gap_eV": 2.11, "magnetic_order": "none"}, "structure": {"cell": {"a": 15.015, "c": 4.727}, "sites": [["Cd", "4h", 0.0103, 0.3247, 0.486], ["Cd", "4h", 0.1068, 0.8535, 0.4895], ["Cd", "4h", 0.246, 0.6394, 0.4977], ["Ge", "1a", 0, 0, 0], ["Ge", "4h", 0.104, 0.5142, 1.0014], ["Ge", "4h", 0.1914, 0.2839, 0.0008], ["Ge", "4h", 0.2167, 0.4235, 0.4989], ["Ge", "4h", 0.3555, 0.4633, 0.9927], ["B", "4h", 0.0275, 0.1849, 0.9605], ["B", "4h", 0.1184, 0.7084, 0.9739], ["O", "2g", 0, 0.5, 0.1855], ["O", "4h", 0.0228, 0.0953, 0.7967], ["O", "4h", 0.0347, 0.1787, 0.2563], ["O", "4h", 0.051, 0.7676, 0.8479], ["O", "4h", 0.1008, 0.6189, 0.8298], ["O", "4h", 0.1064, 0.2284, 0.812], ["O", "4h", 0.112, 0.4326, 0.7314], ["O", "4h", 0.1216, 0.7072, 0.2739], ["O", "4h", 0.1417, 0.3505, 0.2669], ["O", "4h", 0.187, 0.5213, 0.2679], ["O", "4h", 0.2054, 0.7378, 0.8344], ["O", "4h", 0.2579, 0.3297, 0.7281], ["O", "4h", 0.2808, 0.505, 0.7288], ["O", "4h", 0.3129, 0.3932, 0.2619], ["O", "4h", 0.3999, 0.5583, 0.1714]], "relaxed_in": "vdW-DF3-opt2", "starting_structure": "a measured one from the Crystallography Open Database", "before_relaxation": {"space_group": "P-4", "cell": {"a": 14.928, "c": 4.697}, "sites": [["Cd", "4h", 0.0108, 0.3253, 0.4838], ["Cd", "4h", 0.1064, 0.8537, 0.4898], ["Cd", "4h", 0.2461, 0.6383, 0.4972], ["Ge", "1a", 0, 0, 0], ["Ge", "4h", 0.1045, 0.5136, 0.9999], ["Ge", "4h", 0.192, 0.2827, 0.0009], ["Ge", "4h", 0.2168, 0.4223, 0.4981], ["Ge", "4h", 0.3553, 0.4624, 0.9927], ["B", "4h", 0.0276, 0.1849, 0.9626], ["B", "4h", 0.118, 0.7074, 0.9736], ["O", "2g", 0, 0.5, 0.1767], ["O", "4h", 0.0213, 0.0948, 0.7983], ["O", "4h", 0.0342, 0.1784, 0.2575], ["O", "4h", 0.0495, 0.7655, 0.8474], ["O", "4h", 0.1024, 0.6172, 0.8295], ["O", "4h", 0.1074, 0.2267, 0.8151], ["O", "4h", 0.1132, 0.4326, 0.7297], ["O", "4h", 0.1213, 0.706, 0.2741], ["O", "4h", 0.1432, 0.3491, 0.2665], ["O", "4h", 0.1862, 0.5193, 0.2697], ["O", "4h", 0.2052, 0.7373, 0.8346], ["O", "4h", 0.257, 0.3288, 0.7271], ["O", "4h", 0.2814, 0.5031, 0.7265], ["O", "4h", 0.3128, 0.394, 0.2634], ["O", "4h", 0.3988, 0.5584, 0.1622]]}}, "measured": ["The calculation began from the structure of COD 4326212 (Xu et al., Inorganic Chemistry, 2011, doi:10.1021/ic2008254)."], "notes_on_the_results": {"notes": ["Relaxed Cd₁₂Ge₁₇B₈O₅₈: space group P-4, 95 atoms in the primitive cell, 11.22 Å³ per atom, 5.61 g/cm³", "Neighbours: Cd1 has 8 O (7 at 2.26 to 2.56 and 1 at 3.00 Å) [1 more O at 3.44 Å]. Cd2 has 8 O at 2.29 to 2.80 Å. Cd3 has 7 O at 2.26 to 2.71 Å [1 more O at 3.03 Å]. Ge1, Ge2 and Ge3 have 4 O at 1.76 to 1.80 Å [GeO₄ tetrahedron, angles 103 to 122°]. Ge4 has 6 O (3 at 1.88, 1 at 1.90 and 2 at 1.92 Å) [GeO₆ octahedron, angles 84 to 96°]. Ge5 has 4 O (1 at 1.77, 1 at 1.78 and 2 at 1.79 Å) [GeO₄ tetrahedron, angles 105 to 119°]. B1 and B2 have 4 O at 1.41 to 1.55 Å. O1 has 2 Ge at 1.80 Å (122° apart) and 2 Cd at 3.00 Å. O2, O5 and O6 have 1 B at 1.52 to 1.55 Å, 1 Ge at 1.76 to 1.77 Å (B–O–Ge 116 to 125°) and 2 Cd at 2.30 to 2.71 Å. O3 and O8 have 1 B at 1.41 to 1.42 Å and 3 Cd at 2.27 to 2.47 Å. O4 has 2 B at 1.47 and 1.48 Å (134° apart) and 2 Cd at 2.29 and 2.39 Å. O7, O9, O10, O12 and O13 have 2 Ge at 1.77 to 1.92 Å (119 to 122° apart) and 1 Cd at 2.26 to 2.51 Å. O11 has 1 B at 1.53 Å, 1 Ge at 1.77 Å (B–O–Ge 124°) and 2 Cd at 2.26 and 2.80 Å. O14 has 2 Ge at 1.77 and 1.88 Å (124° apart) and 1 Cd at 2.59 Å. O15 has 2 Ge at 1.78 and 1.79 Å (125° apart). The shortest Cd–B distance is 3.02 Å, Ge–Ge 3.15 Å, Cd–Cd 3.20 Å and Cd–Ge 3.27 Å.", "Formation energy: −1.837 eV per atom, from hcp Cd (space group P6_3/mmc), Ge (space group Fd-3m), α-rhombohedral B (space group R-3m) and O₂ molecules.", "Magnetism: no moments survive from a start with parallel spins.", "Band gap (vdW-DF3-opt2): 1.93 eV, indirect, from Z to Γ. The least direct gap is 2.11 eV, at Γ."]}, "run_times": {"this_calculation": ["The learned potential PET-MAD, first guess at the structure, which DFT may not use (95 atoms): 30 s on 4 vCPUs (Intel Xeon).", "VASP, vdW-DF3-opt2 single point, 2 runs (95 atoms): 27 min (4 k-points, spin-polarised, light settings) and 50 min (20 k-points) on 32 vCPUs (AMD EPYC).", "The learned potential PET-OMat, finite-difference Hessian to precondition DFT's relaxation (95 atoms): 34 s on 4 vCPUs (Intel Xeon).", "VASP, vdW-DF3-opt2 relaxation (95 atoms, 4 k-points, 3 steps): 53 min on 32 vCPUs (AMD EPYC).", "VASP, vdW-DF3-opt2 single point with band energies (95 atoms, 12 k-points, bands at 91 k-points): 3.3 h on 32 vCPUs (AMD EPYC).", "Together these used 175 vCPU-hours."]}}